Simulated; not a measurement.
{"formula": "Ba2Ca3Si7", "space_group": "P-62m", "property": "plasma frequency and Fermi velocity", "method": {"name": "r²SCAN", "program": "The DFT code and BoltzTraP2 26.3.1", "known_error": "In our tests on 28 metals, its plasma frequencies missed the measured ones by 13% in the median and were mostly too high, most of all in the magnets Fe and FeSn, at 1.7 and 2.6 times the measured."}, "notes": ["BoltzTraP2 interpolated the bands from 168 irreducible k-points. The sums over the Fermi surface are at 300 K, without spin–orbit coupling. The plasma frequency is Drude's, unscreened. All electrons are taken to have one mean free path λ, which isn't calculated. Correlations that make electrons heavier are left out."], "caution": "Some of these results are doubtful; see the notes after them.", "values": {"plasma_frequency_eV": 2.35, "rms_fermi_velocity_1e5_m_per_s": 4.74, "resistivity_times_mean_free_path_1e-16_ohm_m2": 43.7, "lowest_plasma_frequency_eV": 0.98, "highest_plasma_frequency_eV": 3.83, "resistivity_times_mean_free_path_along_best_axis_1e-16_ohm_m2": 17.1, "resistivity_times_mean_free_path_along_worst_axis_1e-16_ohm_m2": 200}, "structure": {"cell": {"a": 9.163, "c": 4.077}, "sites": [["Ba", "2c", "1/3", "2/3", 0], ["Ca", "3g", 0.2511, 0, 0.5], ["Si", "1a", 0, 0, 0], ["Si", "3f", 0.7409, 0, 0], ["Si", "3g", 0.5972, 0, 0.5]], "relaxed_in": "r²SCAN", "starting_structure": "a calculated one, made by putting other elements into a structure from the Materials Project or the Crystallography Open Database and relaxing it with the learned potential PET-OMat"}, "ground_state": {"method": "r²SCAN", "program": "dft", "energy_above_hull_meV_per_atom": 3, "magnetic_order": "none"}, "notes_on_the_results": {"notes": ["The plasma frequency is 0.98 eV in the ab plane and 3.83 along c, with a root mean square of 2.35. On their own k-mesh, these sums have 0.23 states per eV and atom at the Fermi level.", "The resistivity times λ is 200 × 10⁻¹⁶ Ω m² in the ab plane and 17.1 along c, with a harmonic mean of 43.7.", "Its free electrons move almost only along one direction. Such a metal often opens a gap by a Peierls distortion, which needs a larger cell or less symmetry than the relaxation allows."]}, "run_times": {"this_property": ["r²SCAN single point with band energies (12 atoms, 250 k-points, bands at 35 k-points): 27 s on 4 vCPUs (AMD EPYC).", "r²SCAN single point with band energies, 4 runs (12 atoms, 250 k-points): from 14 s (bands at 72 k-points) to 29 s (bands at 320 k-points) on 16 vCPUs (AMD EPYC), summing to 86 s.", "BoltzTraP2, band interpolation and Boltzmann transport, 3 runs (12 atoms, 7 bands): from 3 s (35 irreducible k-points) to 3 s (168 irreducible k-points) on 4 vCPUs (AMD EPYC), summing to 9 s.", "Together these used 25 vCPU-minutes."]}}